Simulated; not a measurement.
{"formula": "C16H14N4NiO6S4", "space_group": "P-1", "property": "spin–orbit splittings at the band edges", "method": {"name": "r²SCAN with spin–orbit coupling", "program": "dft", "known_error": "In our tests on 11 semiconductors with no atom heavier than tellurium, r²SCAN's split-off energies were typically 5% under the measured ones (in Carrier and Wei, arXiv:cond-mat/0403409), while its gaps are usually too narrow, and its spin splittings have had only one test against measurement (Sakano et al., arXiv:1205.3005)."}, "notes": ["The bands, and so the gap, were made self-consistent with spin–orbit coupling, with no atom moved.", "The crystal has an inversion, which with time reversal keeps every level twofold, so no band's spins are split.", "Coordinates of k are in the reciprocal axes of the conventional cell."], "caution": "The crystal's structure or ground state is in some doubt; see the notes after the results.", "values": {"r²SCAN_gap_without_the_coupling_eV": 1.34, "r²SCAN_gap_with_the_coupling_eV": 1.32, "valence_top_at": "zone-boundary point k = (0, 0.5, 0.5)", "conduction_bottom_at": "zone-boundary point k = (0.5, 0, 0.5)", "valence_split_off_energy_eV": 0.16, "valence_spin_splitting_meV": 0, "valence_spin_splitting_coefficient_α_eV_Å": 0, "conduction_spin_splitting_meV": 0, "conduction_spin_splitting_coefficient_α_eV_Å": 0}, "structure": {"cell": {"a": 7.019, "b": 8.587, "c": 9.444, "alpha": 64.18, "beta": 72.75, "gamma": 82.91}, "sites": [["Ni", "1a", 0, 0, 0], ["C", "2i", 0.0305, 0.5994, 0.1921], ["C", "2i", 0.1753, 0.6403, 0.023], ["C", "2i", 0.2369, 0.0533, 0.4357], ["C", "2i", 0.2748, 0.8814, 0.4696], ["C", "2i", 0.294, 0.1238, 0.1564], ["C", "2i", 0.3231, 0.8282, 0.3423], ["C", "2i", 0.3332, 0.954, 0.1839], ["C", "2i", 0.3625, 0.6479, 0.3739], ["O", "2i", 0.0178, 0.4496, 0.2969], ["O", "2i", 0.2709, 0.5197, -0.0017], ["O", "2i", 0.4827, 0.442, 0.2907], ["N", "2i", 0.2457, 0.1691, 0.2818], ["N", "2i", 0.4476, 0.6138, 0.2501], ["H", "2i", 0.197, 0.1039, 0.5275], ["H", "2i", 0.2009, 0.2949, 0.2612], ["H", "2i", 0.2651, 0.7889, 0.5939], ["H", "2i", 0.2989, 0.2267, 0.037], ["H", "2i", 0.3235, 0.5484, 0.4987], ["H", "2i", 0.3671, 0.9171, 0.0835], ["H", "2i", 0.4339, 0.5575, 0.8151], ["S", "2i", 0.1064, 0.2312, 0.7785], ["S", "2i", 0.1934, 0.8512, 0.8799]], "relaxed_in": "r²SCAN+rVV10", "starting_structure": "a measured one from the Crystallography Open Database"}, "ground_state": {"method": "r²SCAN+rVV10", "program": "dft", "energy_above_hull_meV_per_atom": 299, "magnetic_order": "none"}, "notes_on_the_results": {"notes": ["Without the coupling, the valence edge at the zone-boundary point k = (0, 0.5, 0.5) has three levels within 272 meV. With it, the second pair of levels there lies 135 meV lower than the first, and the third 326 meV lower. That fits one threefold level which the crystal field has split, with a split-off energy of 158 meV, though the levels' orbitals weren't examined.", "Without the coupling, the conduction edge isn't a threefold level that lies clear of the other bands, so it gets no split-off energy.", "The remaining notes are on the crystal's structure and ground state.", "In our tests on crystals of molecules, so narrow a gap in r²SCAN+rVV10 was typically 40 to 50% narrower than HSE06's."]}, "run_times": {"this_property": ["r²SCAN single point, 2 runs (45 atoms): 8 s (36 k-points) and 16 s (96 k-points) on 16 vCPUs (AMD EPYC).", "r²SCAN single point with band energies, 3 runs (45 atoms, 36 k-points): from 8 s (bands at 15 k-points) to 21 s (bands at 89 k-points) on 16 vCPUs (AMD EPYC), summing to 43 s.", "r²SCAN+SOC single point with band energies (45 atoms, 36 k-points, with a search for the band edges over many further k-points): 21 s on 16 vCPUs (AMD EPYC).", "Together these used 23 vCPU-minutes."]}}